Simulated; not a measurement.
{"formula": "TiCoSi", "space_group": "Pnma", "property": "Bader charges", "method": {"name": "r²SCAN, with Bader's analysis of the density", "program": "our DFT code", "known_error": "In our tests on over 100 crystals, our DFT code's and VASP's mean charges of an element differed by 0.01 e in the median, and by about 0.3 e at most, in perchlorates, where our DFT code's match a calculation with all the electrons."}, "notes": ["A Bader charge is not an oxidation state: in a salt it's usually smaller, and in an alloy it also counts how the atoms share the space.", "Our own script averages the atoms' charges, and gives any maximum of the density on a bond between two like atoms of a non-metal or metalloid to those atoms.", "Electrons between the atoms, as in an electride, count as an atom's unless the density has a maximum there.", "The remaining notes are on the crystal's structure and ground state.", "r²SCAN can give a metal moments that are too large, or that the real one lacks, and can choose the wrong order."], "caution": "The crystal's structure or ground state is in some doubt; see the notes after the results.", "structure": {"cell": {"a": 6.064, "b": 3.732, "c": 6.822}, "sites": [["Ti", "4c", 0.0109, 0.25, 0.1922], ["Co", "4c", 0.1498, 0.25, 0.5626], ["Si", "4c", 0.276, 0.25, 0.8856]], "relaxed_in": "r²SCAN", "starting_structure": "a calculated one from the Materials Project"}, "values": {"mean_charges_e": {"Ti": 1.44, "Co": -0.81, "Si": -0.62}, "mean_basin_volumes_Å3": {"Ti": 9.8, "Co": 13.6, "Si": 15.2}}, "ground_state": {"method": "r²SCAN", "program": "our DFT code", "energy_above_hull_meV_per_atom": 0, "magnetic_order": "ferromagnetic"}, "notes_on_the_results": {"notes": ["The remaining notes are on the crystal's structure and ground state.", "Learned potentials relaxed some other structures of this formula and put them higher, and DFT didn't calculate them, so one may still be lower."]}, "run_times": {"this_property": ["Our DFT code, r²SCAN single point with Bader charges (12 atoms, 588 k-points, spin-polarised): 90 s on 16 vCPUs (AMD EPYC)."]}}